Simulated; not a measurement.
{"material": "amorphous SiO₂/largely crystalline HfO₂ with an oxide layer of 75% Ce and 25% Sr", "family": "dipole layers between amorphous silica and largely crystalline hafnia", "design": {"dopant": "Sr", "codopant": "Ce", "share": 75}, "added_cations_1e14_per_cm2": {"Ce": 5.44, "Sr": 1.81}, "method": "Learned potentials made this structure. NEP89 quenched the two films, and PET-MAD relaxed them, and then, with every mass set to 25 u, melted the middle of the stack at 5000 K, held it at 3200 K for 4.5 ps, cooled it to 1400 K in 9 ps and then to 100 K, and relaxed it. r²SCAN at 500 eV (PAW, Γ point, dipole correction) then relaxed it for up to 12 steps, towards 0.12 eV/Å. Atoms tagged 0 stayed where the potentials put them, and those tagged 2 moved as one body. The undoped stacks' and crystalline oxides' values were calculated beforehand in the DFT code, with the same PAW files. A threshold shift is the vacuum step of a blank, which is the same stack with a layer of HfO₂, less this stack's.", "check_against_measurements": "This method missed its check: for six elements, differences between mean shifts were 0.32 V off, where 0.25 was allowed and predicting no change gives 0.44. That supports a large change's direction, and not its size. The other quantities are unchecked. No measured shift was compared for Ce. Measured with Sr alone, in other stacks: the most negative of five caps of unknown dose (Kirsch et al., Applied Physics Letters, 2008), whose shifts were 0.25 to 0.6 V in size (Sivasubramani et al., VLSI Symposium 2007).", "limits": "There is no silicon channel, gate metal or fixed charge, and the layer was put at the interface by hand. The potentials have no explicit long-range electrostatics. PET-MAD's energies favour large dipoles more than r²SCAN's do, so it probably exaggerates differences between layers. The slab's free faces can set its gap. The melt's height is fixed by an assumed volume for each oxide, which the added thickness mostly repeats.", "note": "This is one small glass. Its step scatters from glass to glass by 0.6 to 1.2 V, depending on the layer, so only the mean of many is a prediction. A state's shares are as the DFT code divides it among the atoms, and another division would give other shares.", "zero_of_the_shifts": "The blank only adds HfO₂ to HfO₂, which should shift nothing, yet its vacuum step lies 0.26 ± 0.05 V from that of the stack with no layer, for an unknown cause. So the zero of these shifts is unsure by about that much, and those from the blank were mostly more negative than the measured ones.", "threshold_shift_of_all_cells_V": {"mean": -0.599, "standard_error": 0.063, "cells": 122, "mean_from_the_stack_with_no_layer": -0.347}, "r2SCAN": {"vacuum_step_hafnia_less_silica_eV": -1.001, "slab_gap_eV": 1.552, "highest_filled_state_shares": {"O": 0.95, "Si": 0.0, "Hf": 0.04, "Ce": 0.01, "Sr": 0.0}, "lowest_empty_state_shares": {"O": 0.04, "Si": 0.0, "Hf": 0.0, "Ce": 0.96, "Sr": 0.0}, "threshold_shift_V": -0.381, "largest_force_left_eV_per_angstrom": 0.111, "dopants": {"Ce": {"effective_coordination_number": 5.21, "oxygen_bond_angstrom": 2.258, "share_of_its_oxygens_on_Si": 0.43, "share_of_its_oxygens_on_Hf": 0.57}, "Sr": {"effective_coordination_number": 5.78, "oxygen_bond_angstrom": 2.667, "share_of_its_oxygens_on_Si": 0.69, "share_of_its_oxygens_on_Hf": 0.46}}, "Si_O_Si_bridges": 38, "oxygens_on_one_Si": 20, "O_O_bonds": 0}, "structure_from_the_learned_potentials": {"cell_angstrom": [10.5, 10.5, 29.0], "elements": "O O O O O O O O Si O Si O O O Si O Si O O Si O Si O O Si Si Si O O O Si O O O Si O Si O O O Si O O O O O O O O Si Si Si Si O Si O O O O Si O O Si O Si O Si O O O Si Si Hf O O Hf Hf O O O O Hf O O O O O Hf O Hf O O O O Hf O O Hf O Hf O Hf O O O O O O Hf O O O O Hf Hf Hf O Hf O O Hf O O O Hf O Hf O O O Hf Hf O O Hf O Hf O O O Hf O Hf O Ce O O Sr O O O Ce O O Ce Ce O O O O Ce O Ce O O Sr", "tags": "0010101011011011001010000001111001010101011010001010001011110011101010112121222212122121111211212112121222112222121121221121221221221121111212111111111111111111111111", "positions_angstrom": [[5.346, 7.885, 5.495], [6.791, 5.822, 5.895], [10.476, 0.13, 15.031], [0.037, 2.566, 6.711], [6.487, 7.905, 9.741], [3.437, 4.273, 8.13], [7.232, 7.911, 12.211], [1.665, 0.792, 5.742], [2.698, 8.375, 13.308], [9.776, 1.113, 9.615], [1.586, 2.216, 6.505], [7.083, 4.608, 9.722], [1.341, 9.437, 10.39], [2.336, 8.826, 7.241], [8.255, 0.581, 9.456], [1.966, 3.064, 10.217], [7.77, 0.373, 6.343], [4.191, 5.452, 5.871], [6.402, 3.19, 14.836], [1.474, 7.513, 7.717], [4.942, 5.296, 10.987], [8.383, 5.905, 6.165], [7.542, 0.557, 7.939], [5.347, 9.317, 7.691], [9.937, 8.491, 5.955], [5.214, 8.133, 8.806], [2.143, 9.734, 5.88], [0.616, 6.143, 11.726], [3.219, 0.434, 10.738], [3.815, 8.467, 9.511], [0.439, 9.114, 14.636], [5.153, 6.782, 7.89], [8.458, 3.424, 8.03], [2.489, 0.936, 15.267], [2.932, 2.97, 8.944], [8.229, 2.379, 12.995], [5.375, 6.476, 6.293], [0.483, 5.269, 15.235], [8.534, 5.994, 7.79], [9.77, 8.057, 14.314], [9.028, 3.075, 6.532], [1.034, 1.715, 13.06], [9.871, 4.982, 9.75], [8.937, 9.77, 6.044], [9.113, 7.313, 10.407], [9.098, 7.178, 5.418], [3.725, 9.862, 5.439], [1.899, 6.135, 6.938], [8.224, 9.669, 10.259], [8.52, 4.809, 8.9], [7.013, 1.938, 11.955], [2.922, 4.879, 6.699], [5.168, 9.394, 6.062], [10.449, 7.977, 7.409], [5.21, 3.566, 19.186], [0.84, 8.941, 5.176], [7.286, 1.46, 10.465], [5.786, 3.071, 17.704], [3.104, 4.089, 14.59], [1.045, 1.409, 14.632], [6.382, 10.398, 5.629], [2.355, 1.893, 7.891], [2.958, 9.342, 10.574], [4.56, 2.925, 9.641], [7.292, 1.929, 14.311], [8.192, 1.866, 5.835], [5.615, 4.005, 10.302], [2.261, 3.598, 5.907], [1.201, 6.952, 9.273], [8.988, 4.465, 5.68], [10.476, 6.431, 10.257], [7.768, 8.196, 10.704], [3.974, 2.498, 23.399], [9.684, 6.011, 17.806], [2.685, 4.251, 23.769], [5.669, 8.009, 18.537], [1.309, 4.25, 22.299], [0.186, 9.5, 22.003], [7.966, 5.993, 21.809], [7.961, 9.495, 21.808], [0.349, 2.44, 15.682], [3.971, 9.498, 23.4], [6.871, 6.297, 18.173], [5.44, 5.999, 22.002], [5.125, 7.748, 23.82], [6.552, 3.844, 20.07], [2.713, 9.498, 21.817], [2.088, 2.52, 19.342], [1.597, 4.279, 20.142], [8.619, 2.488, 19.82], [4.241, 4.825, 19.263], [7.931, 7.747, 23.761], [7.106, 6.359, 15.015], [4.254, 2.201, 19.354], [1.308, 7.751, 22.301], [4.773, 6.214, 13.69], [2.68, 0.748, 23.771], [8.354, 9.766, 19.658], [9.368, 7.942, 19.605], [3.976, 5.998, 23.397], [9.696, 9.939, 17.757], [6.56, 4.25, 22.294], [9.468, 0.751, 20.27], [10.371, 7.751, 23.824], [5.127, 4.249, 23.822], [2.683, 7.751, 23.773], [9.144, 4.401, 19.892], [1.868, 6.11, 17.745], [9.219, 9.498, 23.392], [2.716, 6.002, 21.816], [0.189, 2.5, 22.003], [5.435, 9.5, 22.004], [4.543, 8.098, 16.76], [9.221, 2.499, 23.393], [2.898, 9.418, 19.774], [3.32, 9.721, 16.288], [5.122, 0.749, 23.824], [5.892, 0.886, 18.328], [7.929, 0.751, 23.757], [10.37, 0.749, 23.821], [0.301, 4.314, 17.001], [3.775, 8.843, 14.438], [7.932, 4.252, 23.77], [4.027, 7.561, 19.622], [6.552, 0.75, 22.292], [7.963, 2.507, 21.809], [10.316, 6.229, 13.639], [0.192, 6.001, 22.008], [10.374, 4.248, 23.823], [8.897, 3.661, 16.649], [1.306, 0.75, 22.299], [9.221, 5.997, 23.395], [8.68, 5.39, 13.027], [2.316, 3.275, 17.442], [6.555, 7.75, 22.291], [6.358, 0.979, 13.197], [2.705, 6.0, 19.621], [1.829, 0.681, 20.113], [1.381, 9.353, 13.318], [2.714, 2.496, 21.817], [8.345, 6.178, 19.604], [5.437, 2.5, 22.004], [9.464, 1.286, 16.865], [6.947, 9.56, 18.062], [1.072, 1.044, 10.894], [7.908, 1.582, 18.118], [6.867, 7.826, 20.2], [2.863, 4.957, 12.078], [4.771, 0.63, 16.567], [1.412, 8.53, 15.797], [0.027, 2.467, 18.398], [0.344, 7.952, 17.927], [4.757, 5.04, 16.396], [4.65, 9.918, 19.021], [3.99, 2.868, 15.933], [3.407, 6.245, 15.52], [3.398, 8.46, 11.888], [1.534, 7.78, 20.05], [7.948, 1.008, 15.433], [2.156, 9.516, 17.923], [6.585, 5.636, 12.893], [6.105, 3.27, 11.741], [7.151, 4.87, 16.44], [2.115, 6.886, 13.667], [6.792, 0.764, 20.187], [6.423, 8.887, 14.326]]}, "structure_after_r2SCAN": {"cell_angstrom": [10.5, 10.5, 29.0], "elements": "O O O O O O O O Si O Si O O O Si O Si O O Si O Si O O Si Si Si O O O Si O O O Si O Si O O O Si O O O O O O O O Si Si Si Si O Si O O O O Si O O Si O Si O Si O O O Si Si Hf O O Hf Hf O O O O Hf O O O O O Hf O Hf O O O O Hf O O Hf O Hf O Hf O O O O O O Hf O O O O Hf Hf Hf O Hf O O Hf O O O Hf O Hf O O O Hf Hf O O Hf O Hf O O O Hf O Hf O Ce O O Sr O O O Ce O O Ce Ce O O O O Ce O Ce O O Sr", "tags": "0010101011011011001010000001111001010101011010001010001011110011101010112121222212122121111211212112121222112222121121221121221221221121111212111111111111111111111111", "positions_angstrom": [[5.346, 7.885, 5.495], [6.791, 5.822, 5.895], [10.343, 0.34, 14.822], [0.037, 2.566, 6.711], [6.491, 7.954, 9.745], [3.437, 4.273, 8.13], [7.221, 8.085, 12.193], [1.665, 0.792, 5.742], [2.559, 8.536, 13.193], [9.748, 1.23, 9.562], [1.586, 2.216, 6.505], [7.064, 4.644, 9.681], [1.307, 9.511, 10.154], [2.336, 8.826, 7.241], [8.241, 0.682, 9.433], [1.944, 3.101, 10.192], [7.77, 0.373, 6.343], [4.191, 5.452, 5.871], [6.282, 3.309, 14.71], [1.474, 7.513, 7.717], [4.854, 5.388, 10.793], [8.383, 5.905, 6.165], [7.542, 0.557, 7.939], [5.347, 9.317, 7.691], [9.937, 8.491, 5.955], [5.214, 8.133, 8.806], [2.143, 9.734, 5.88], [0.513, 6.207, 11.714], [3.188, 0.454, 10.702], [3.797, 8.466, 9.456], [0.307, 9.319, 14.449], [5.153, 6.782, 7.89], [8.458, 3.424, 8.03], [2.353, 1.11, 15.164], [2.932, 2.97, 8.944], [8.156, 2.475, 12.917], [5.375, 6.476, 6.293], [0.358, 5.444, 15.143], [8.534, 5.994, 7.79], [9.623, 8.255, 14.198], [9.028, 3.075, 6.532], [0.996, 1.939, 12.939], [9.84, 5.016, 9.776], [8.937, 9.77, 6.044], [9.081, 7.394, 10.38], [9.098, 7.178, 5.418], [3.725, 9.862, 5.439], [1.899, 6.135, 6.938], [8.225, 9.792, 10.271], [8.52, 4.809, 8.9], [6.939, 2.072, 11.867], [2.922, 4.879, 6.699], [5.168, 9.394, 6.062], [10.449, 7.977, 7.409], [5.112, 3.737, 18.915], [0.84, 8.941, 5.176], [7.244, 1.581, 10.388], [5.712, 3.231, 17.454], [2.928, 4.203, 14.408], [0.941, 1.615, 14.498], [6.382, 10.398, 5.629], [2.355, 1.893, 7.891], [2.902, 9.376, 10.448], [4.554, 2.91, 9.616], [7.163, 2.049, 14.195], [8.192, 1.866, 5.835], [5.569, 4.068, 10.219], [2.261, 3.598, 5.907], [1.186, 6.953, 9.274], [8.988, 4.465, 5.68], [10.427, 6.486, 10.231], [7.768, 8.32, 10.683], [3.818, 2.679, 23.123], [9.525, 6.222, 17.581], [2.529, 4.432, 23.493], [5.541, 8.161, 18.273], [1.152, 4.431, 22.023], [0.03, 9.682, 21.727], [7.81, 6.174, 21.533], [7.804, 9.676, 21.532], [0.22, 2.638, 15.528], [3.815, 9.679, 23.124], [6.732, 6.46, 17.911], [5.283, 6.18, 21.726], [4.969, 7.929, 23.544], [6.442, 4.033, 19.804], [2.556, 9.68, 21.541], [2.021, 2.706, 19.138], [1.459, 4.475, 19.871], [8.567, 2.7, 19.587], [4.12, 4.984, 18.996], [7.774, 7.928, 23.485], [6.798, 6.672, 14.857], [4.158, 2.368, 19.072], [1.152, 7.932, 22.025], [4.534, 6.249, 13.45], [2.524, 0.93, 23.495], [8.21, 9.964, 19.4], [9.231, 8.134, 19.368], [3.82, 6.179, 23.121], [9.551, 10.11, 17.531], [6.404, 4.431, 22.018], [9.32, 0.918, 20.064], [10.215, 7.932, 23.548], [4.971, 4.43, 23.546], [2.526, 7.932, 23.497], [9.059, 4.617, 19.633], [1.75, 6.281, 17.517], [9.063, 9.679, 23.116], [2.56, 6.183, 21.54], [0.033, 2.682, 21.727], [5.279, 9.682, 21.728], [4.362, 8.173, 16.533], [9.065, 2.68, 23.117], [2.766, 9.583, 19.514], [3.238, 9.894, 16.148], [4.966, 0.931, 23.548], [5.794, 1.051, 18.035], [7.773, 0.932, 23.481], [10.213, 0.93, 23.545], [0.175, 4.476, 16.899], [3.644, 9.063, 14.273], [7.776, 4.433, 23.494], [3.912, 7.752, 19.399], [6.396, 0.931, 22.016], [7.807, 2.688, 21.533], [10.17, 6.379, 13.572], [0.036, 6.182, 21.732], [10.218, 4.429, 23.547], [8.757, 3.825, 16.516], [1.15, 0.931, 22.023], [9.065, 6.178, 23.119], [8.502, 5.513, 13.131], [2.196, 3.458, 17.238], [6.399, 7.931, 22.015], [6.242, 1.117, 13.076], [2.594, 6.177, 19.387], [1.723, 0.862, 19.849], [1.235, 9.527, 13.106], [2.558, 2.677, 21.541], [8.206, 6.379, 19.352], [5.28, 2.682, 21.728], [9.36, 1.452, 16.679], [6.808, 9.702, 17.743], [1.035, 1.08, 10.85], [7.814, 1.726, 17.942], [6.725, 8.016, 19.923], [2.767, 5.059, 11.957], [4.732, 0.813, 16.218], [1.302, 8.76, 15.594], [-0.094, 2.634, 18.222], [0.208, 8.126, 17.696], [4.637, 5.141, 16.161], [4.427, 10.087, 18.537], [3.882, 3.004, 15.711], [3.267, 6.384, 15.364], [3.227, 8.461, 11.763], [1.401, 7.954, 19.778], [7.788, 1.085, 15.302], [1.953, 9.681, 17.706], [6.403, 5.929, 12.695], [6.042, 3.413, 11.69], [7.029, 5.056, 16.18], [1.951, 7.074, 13.613], [6.576, 0.845, 19.912], [6.532, 9.182, 14.411]]}, "run_times": ["melt and quench of 2 cells with the learned potential PET-MAD, 64 runs (166 atoms): 2,033 to 5,588 s each on 4 vCPUs (AMD EPYC, Intel Xeon).", "r²SCAN relaxation, 128 runs (166 atoms): 487 to 14,001 s each on 16 vCPUs (AMD EPYC, Intel Xeon).", "HSE06 single point, 4 runs (166 atoms): 531 to 1,068 s each on 16 vCPUs (AMD EPYC, Intel Xeon)."]}